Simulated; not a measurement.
{"formula": "LiCaNiF6", "space_group": "P-31c", "property": "a calculation that gave no result", "of": {"calculation": "magnetocrystalline anisotropy", "settings": {"functional": "r2SCAN", "self-consistent": false}}, "method": {"name": "magnetocrystalline anisotropy, for the crystal as relaxed in r²SCAN+U (U = 2.4 eV on Ni)", "program": "dft"}, "notes": ["The remaining notes are on the crystal's structure and ground state.", "In our tests on five chlorides and bromides, the gap in r²SCAN with a U was up to 1.5 eV too narrow. We have tested no fluoride, whose gap may be several eV too narrow.", "r²SCAN+U can choose the wrong magnetic order, or give one to a crystal that really has none."], "caution": "The crystal's structure or ground state is in some doubt; see the notes after the results.", "structure": {"cell": {"a": 5.077, "c": 9.73}, "sites": [["Li", "2c", "1/3", "2/3", 0.25], ["Ca", "2b", 0, 0, 0], ["Ni", "2d", "2/3", "1/3", 0.25], ["F", "12i", 0.0159, 0.3648, 0.6408]], "relaxed_in": "r²SCAN+U (U = 2.4 eV on Ni)", "starting_structure": "a calculated one from the Materials Project"}, "ground_state": {"method": "r²SCAN+U", "program": "dft", "energy_above_hull_meV_per_atom": 23, "magnetic_order": "antiferromagnetic", "kind_of_order_is_decided_in_this_method": false}, "notes_on_the_results": {"notes": ["The anisotropy is not settled, since r²SCAN loses the gap that the crystal has in its ground state; and since the spins' response to spin–orbit coupling could not be solved in second variation. The finest k-mesh has 256 points, with a smearing of 0.1 eV.", "The remaining notes are on the crystal's structure and ground state.", "Another structure of this formula, one from the Materials Project in space group Cc, which starts out like the crystal and relaxes to a lower minimum that is 2% smaller in volume, lies 10 meV per atom below the crystal.", "The magnetic order is undecided, since the lowest states are too close to rank with confidence.", "The gap depends on the order: in r²SCAN+U and on the same k-points, another state, with a net moment of 3.0 μB per formula unit, has a gap that is 0.05 eV narrower."]}, "run_times": {"this_calculation": ["r²SCAN single point with force-theorem magnetic anisotropy, stopped by an error (18 atoms, 48 k-points, spin-polarised): 38 s on 16 vCPUs (AMD EPYC).", "r²SCAN single point (18 atoms, 48 k-points, spin-polarised): 62 s on 4 vCPUs (AMD EPYC).", "r²SCAN single point (18 atoms, 256 k-points, spin-polarised): 30 s on 16 vCPUs (AMD EPYC).", "pymatgen, Ewald sums of magnetic dipoles: 2 s on 4 vCPUs (AMD EPYC).", "Together these used 22 vCPU-minutes."]}}